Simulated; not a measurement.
{"formula": "GaSiO3", "space_group": "P-31m", "property": "band gap under pressure", "method": {"name": "r²SCAN, from cells of slightly less and more volume with the shape and atoms relaxed, at 0 K", "program": "dft", "known_error": "In our tests of r²SCAN on nine mostly stiff crystals without moments, the gap's dE/d ln V was on average 1.0 eV from the measured one and its dE/dP 7 meV per GPa, though a soft crystal's error per GPa can be many times that."}, "notes": ["The remaining notes are on the crystal's structure and ground state.", "The gap in r²SCAN is typically 20 to 30% too narrow, by our tests."], "structure": {"cell": {"a": 4.656, "c": 6.083}, "sites": [["Ga", "2e", 0, 0, 0.3036], ["Si", "2c", "1/3", "2/3", 0], ["O", "6k", 0.3648, 0, 0.16]], "relaxed_in": "r²SCAN", "starting_structure": "a calculated one from the Alexandria database"}, "values": {"gap_slope_with_pressure_meV_per_GPa": 73.7, "gap_slope_with_log_volume_eV": -11.2, "least_direct_gap_slope_with_log_volume_eV": -11.2, "hydrostatic_bulk_modulus_GPa": 153}, "ground_state": {"method": "r²SCAN", "program": "dft", "energy_above_hull_meV_per_atom": 59, "band_gap_eV": 4.58, "magnetic_order": "none"}, "notes_on_the_results": {"notes": ["With 2% less and more volume (steps of 0.02 in ln V), and the shape and atoms relaxed, the pressure changes by +3.20 and −2.91 GPa, which is a bulk modulus of 153 GPa. Each 1% of volume changes a by 0.24% and c by 0.53%.", "The r²SCAN gap changes by +219 meV when squeezed and by −231 meV when stretched, so dE/d ln V is −11.25 eV and dE/dP is 73.7 meV per GPa.", "The gap stays direct, so the least direct gap has nearly the same slope."]}, "run_times": {"this_property": ["r²SCAN relaxation in a fixed cell, 5 runs (10 atoms, 384 k-points): from 4 s to 6 s (both of those: 2 steps) on 16 vCPUs (AMD EPYC), summing to 27 s.", "r²SCAN single point with band energies, 3 runs (10 atoms, 81 k-points): from 9 s (bands at 50 k-points) to 9 s (bands at 38 k-points) on 4 vCPUs (AMD EPYC), summing to 27 s.", "Together these used 9.0 vCPU-minutes."]}}